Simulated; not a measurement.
{"formula": "Nd3Si2O8Cl", "space_group": "C2/c", "property": "lattice thermal conductivity", "of": {"temperature_K": 600}, "method": {"name": "the phonons' Boltzmann equation with three-phonon, four-phonon and isotope scattering, and wave-like tunnelling between branches, on forces from r²SCAN", "program": "Our DFT code, phono3py 4.13 and FourPhonon 1.3, with our own scripts for the force constants", "known_error": "In our test of r²SCAN near 300 K on 7 crystals with such strongly damped phonons, it was typically a factor of 1.4 from the measured value, and mostly too low."}, "notes": ["The conductivity is a mean over directions, for the perfect lattice as it is at 0 K, whether or not that survives to this temperature.", "The force constants were fitted to the forces in 70 randomly displaced supercells, with Born charges found by perturbation theory in our DFT code with r²SCAN.", "The strongest bonds set the cubic forces' share, which says little of a loosely held atom.", "The carriers' medians are weighted by the heat that each mode carries, and that of the free path needn't be the product of the other two. These medians follow whichever modes still carry the heat, so more scattering can raise them.", "Branches are counted from the lowest at each wavevector.", "The phonons' mesh has 210 wavevectors, and a listed mode's share of the heat is that of all its equivalent wavevectors together. The modes nearest Γ also stand for the longer waves that the mesh misses, so their shares, and those of the lowest frequencies, depend on the mesh. The four-phonon rates are sampled at random, so the lifetime and share of a mode that is scattered mostly that way can be far off.", "Tunnelling between branches is in the conductivity, and is left out of the shares of the heat and of the medians.", "The 4f levels of Nd, which scatter phonons and hold heat in a real crystal, are left out.", "An element's sites are numbered in the order in which the structure lists them.", "Wavevectors q are in the reciprocal axes of the conventional cell.", "Our tests of these vibrations against measurement had no crystal with a partly filled 4f shell in the core.", "The remaining notes are on the crystal's structure and ground state.", "Nd is calculated as trivalent, with its 4f electrons held in the core, so their moment and levels are left out. Its PAW file is pslibrary's, regenerated with an added f projector that was set by agreement with VASP.", "The gap in r²SCAN is usually too narrow, but the 4f levels that are left out, above all Pr's and Tb's, can really lie inside a wide gap, and make the real one narrower still."], "caution": "Some of these results are doubtful; see the notes after them.", "structure": {"cell": {"a": 14.138, "b": 6.423, "c": 8.778, "beta": 98.27}, "sites": [["Nd", "4e", 0, 0.0729, 0.25], ["Nd", "8f", 0.1861, 0.394, 0.672], ["Si", "8f", 0.1583, 0.0536, 0.0259], ["O", "8f", 0.0773, 0.1265, 0.5334], ["O", "8f", 0.1452, 0.2375, 0.1464], ["O", "8f", 0.1541, 0.1127, 0.8458], ["O", "8f", 0.238, 0.4416, 0.419], ["Cl", "4e", 0, 0.5234, 0.25]], "relaxed_in": "r²SCAN", "starting_structure": "a measured one from the Crystallography Open Database"}, "values": {"conductivity_W_per_m_K": 1.1, "conductivity_by_axis_W_per_m_K": {"a": 1.0, "b": 1.1, "c": 1.4}, "principal_conductivities_W_per_m_K": [1.0, 1.1, 1.4], "isotopically_pure_conductivity_W_per_m_K": 1.2, "conductivity_in_100_nm_grains_W_per_m_K": 1.1, "conductivity_by_axis_within_one_100_nm_grain_W_per_m_K": {"a": 0.99, "b": 0.97, "c": 1.3}, "frequency_below_which_heat_is_carried_in_100_nm_grains_cm-1": {"50%": 75, "90%": 562}, "percent_of_heat_by_the_lowest_three_branches_in_100_nm_grains": 41, "lattice_thermal_diffusivity_mm2_per_s": 0.43, "isochoric_heat_capacity_MJ_per_m3_K": 2.65, "heat_carriers": {"median_free_path_nm": 3.0, "median_speed_km_per_s": 2.4, "median_lifetime_ps": 1.4, "percent_of_heat_capacity_that_carries_half_the_heat": 0.79}, "frequency_below_which_heat_is_carried_cm-1": {"50%": 64, "90%": 556}, "percent_of_heat_by_frequency_cm-1": {"0 to 100": 63, "100 to 200": 12, "200 to 300": 5, "300 to 400": 3, "400 to 500": 4, "500 to 600": 5, "600 to 700": 0, "700 to 800": 0, "800 to 900": 1, "900 to 1000": 6, "over 1000": 1}, "percent_of_heat_by_branch": {"1": 18, "2": 23, "3": 6, "4": 2, "5": 7, "6": 2, "7 to 84": 42}, "modes_that_carry_the_most_heat": [{"branch": 2, "at": "q = (0, 1/7, 0)", "equivalent_wavevectors": 2, "frequency_cm-1": 24, "speed_km_per_s": 3.2, "lifetime_ps": 17, "percent_of_heat": 4.9}, {"branch": 2, "at": "q = (0, 0, 1/5)", "equivalent_wavevectors": 2, "frequency_cm-1": 25, "speed_km_per_s": 3.2, "lifetime_ps": 14, "percent_of_heat": 4.2}, {"branch": 2, "at": "q = (0, 1/7, 1/5)", "equivalent_wavevectors": 4, "frequency_cm-1": 34, "speed_km_per_s": 3.0, "lifetime_ps": 6.5, "percent_of_heat": 3.1}, {"branch": 1, "at": "q = (1/3, 0, 0)", "equivalent_wavevectors": 2, "frequency_cm-1": 24, "speed_km_per_s": 2.9, "lifetime_ps": 11, "percent_of_heat": 3.0}, {"branch": 1, "at": "q = (0, 1/7, 0)", "equivalent_wavevectors": 2, "frequency_cm-1": 23, "speed_km_per_s": 3.0, "lifetime_ps": 11, "percent_of_heat": 2.7}, {"branch": 2, "at": "q = (1/3, 0, 0)", "equivalent_wavevectors": 2, "frequency_cm-1": 25, "speed_km_per_s": 3.1, "lifetime_ps": 8.0, "percent_of_heat": 2.5}, {"branch": 2, "at": "q = (1/3, 1/7, 0)", "equivalent_wavevectors": 4, "frequency_cm-1": 35, "speed_km_per_s": 3.1, "lifetime_ps": 4.8, "percent_of_heat": 2.4}, {"branch": 1, "at": "q = (1/3, 1/7, 0)", "equivalent_wavevectors": 4, "frequency_cm-1": 31, "speed_km_per_s": 2.7, "lifetime_ps": 6.1, "percent_of_heat": 2.3}], "heat_capacity_weighted_anharmonic_linewidth_percent_of_frequency": 7.0, "cubic_forces_at_classical_thermal_displacements_percent_of_harmonic": 20, "four_phonon_percent_of_heat_carrying_phonons_scattering": 21, "tunnelling_percent_of_conductivity": 47}, "ground_state": {"method": "r²SCAN", "program": "our DFT code", "energy_above_hull_meV_per_atom": 0, "magnetic_order_without_4f_moments": "none"}, "notes_on_the_results": {"notes": ["The direction of the lowest principal value lies 9° from the normal to b and c.", "The conductivity would be 23% higher without four-phonon scattering, and unchanged in the relaxation-time approximation.", "Our own correction for the longest sound waves, which phono3py's mesh samples poorly, gives 8% of the conductivity.", "The grains' walls are taken to scatter every phonon. The conductivity in grains includes 0.55 W/(m K) of tunnelling, which was calculated again with the walls' scattering added to the modes' widths. The values by axis within one grain include tunnelling.", "Tunnelling isn't calculated again for the mean values without four-phonon scattering and with one isotope of each element, but is held at 0.54 W/(m K).", "By the fitted force constants, the lowest optical mode at Γ is 57 cm⁻¹, moving the atoms mostly along c, with 90% of its kinetic energy on Cl; and the lowest mode of the waves that double the cell, at the zone-boundary point q = (1, 0, 0), is 48 cm⁻¹, with 67% of its kinetic energy on Cl and 19% on Nd (14% on Nd2). A mode can be low because its atoms are heavy, so these shares needn't show which atom is held most loosely.", "At 600 K its phonons are strongly damped. Heat then also shifts their frequencies, which is left out, and can change the value by a third or more.", "A separate calculation of its harmonic spectrum, by frozen waves, found no imaginary mode at its own wavevectors."]}, "run_times": {"this_property": ["Drawing of randomly displaced supercells: 4 s on 4 vCPUs (AMD EPYC).", "Our DFT code, r²SCAN single point, 70 runs: from 10 s (84 atoms, 4 k-points) to 64 s (140 atoms, 6 k-points) on 16 vCPUs, summing to 29 min.", "Our DFT code, r²SCAN single point, 4 runs (84 atoms, 2 k-points): 43 to 53 s each on 4 vCPUs (Intel Xeon), summing to 3.2 min.", "Our DFT code, r²SCAN DFPT permittivity and Born charges with their ground state (28 atoms, 30 k-points): 3.0 min on 16 vCPUs (Intel Xeon).", "phono3py and FourPhonon, phonon Boltzmann transport with three-phonon scattering and randomly sampled four-phonon processes, after a fit of force constants to given forces (28 atoms, 210 three-phonon q-points): 7.7 min on 16 vCPUs (AMD EPYC).", "Together these used 11 vCPU-hours."]}}